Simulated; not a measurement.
{"formula": "La2Ni4ZnAs3", "space_group": "P-4m2", "property": "electric field gradients and quadrupole couplings", "method": {"name": "r²SCAN", "program": "our DFT code", "known_error": "In our tests on 74 crystals, 83 quadrupole couplings of various elements lay typically 10% from the measured ones, and within 25% four times in five, though small ones can be far off."}, "notes": ["The gradients are for atoms at rest. Vzz is the tensor's principal value of largest size. A coupling is the size of eQVzz/h, for the isotope's tabulated quadrupole moment Q (Stone, IAEA, INDC(NDS)-0833, 2021). A site's number counts its element's sites in the structure's order."], "caution": "Some of these results are doubtful; see the notes after them.", "values": {"sites": {"La": {"Vzz_1e21_V_per_m2": -2.94, "asymmetry": 0.88, "isotope": "139La", "quadrupole_coupling_size_MHz": 14.6, "highest_NQR_line_MHz": 2.87}, "Ni1": {"Vzz_1e21_V_per_m2": 2.14, "asymmetry": 0.0, "isotope": "61Ni", "quadrupole_coupling_size_MHz": 8.38, "highest_NQR_line_MHz": 4.19}, "Ni2": {"Vzz_1e21_V_per_m2": 0.37, "asymmetry": 0.0, "isotope": "61Ni", "quadrupole_coupling_size_MHz": 1.46, "highest_NQR_line_MHz": 0.732}, "Ni3": {"Vzz_1e21_V_per_m2": 2.84, "asymmetry": 0.74, "isotope": "61Ni", "quadrupole_coupling_size_MHz": 11.1, "highest_NQR_line_MHz": 6.04}, "Zn": {"Vzz_1e21_V_per_m2": -0.88, "asymmetry": 0.0, "isotope": "67Zn", "quadrupole_coupling_size_MHz": 2.6, "highest_NQR_line_MHz": 0.78}, "As1": {"Vzz_1e21_V_per_m2": -8.24, "asymmetry": 0.0, "Vzz_axis": "along c", "isotope": "75As", "quadrupole_coupling_size_MHz": 62.0, "highest_NQR_line_MHz": 31.0}, "As2": {"Vzz_1e21_V_per_m2": 3.16, "asymmetry": 0.65, "Vzz_axis": "along c (towards a neighbouring Ni)", "isotope": "75As", "quadrupole_coupling_size_MHz": 23.7, "highest_NQR_line_MHz": 12.7}}}, "structure": {"cell": {"a": 4.176, "c": 9.645}, "sites": [["La", "2g", 0, 0.5, 0.244], ["Ni", "1a", 0, 0, 0], ["Ni", "1b", 0.5, 0.5, 0], ["Ni", "2g", 0, 0.5, 0.6228], ["Zn", "1c", 0.5, 0.5, 0.5], ["As", "1d", 0, 0, 0.5], ["As", "2g", 0, 0.5, 0.8711]], "relaxed_in": "r²SCAN", "starting_structure": "a calculated one from the Alexandria database"}, "ground_state": {"method": "r²SCAN", "program": "our DFT code", "energy_above_hull_meV_per_atom": 46, "magnetic_order": "none"}, "notes_on_the_results": {"notes": ["By Löwdin's projections, As1's p orbital along the axis of Vzz holds 1.33 electrons, and the two across it 1.32 each on average; As2's p orbital along the axis of Vzz holds 1.28 electrons, and the two across it 1.30 each on average. These counts move charge from anions to cations, so they compare only between sites with like neighbours, and to about 0.03 electron. In our tests an imbalance of under 0.2 electron followed the gradient poorly.", "The gradient at Ni1, Ni2 and Ni3 is less sure than the known error says. In our repeats of gradients over 0.3 × 10²¹ V/m² that passed our other checks, our DFT code's and VASP's sizes differed by over a quarter at 17 of 48 sites of Ni and 12 of 44 of Ir, against 4% of all others.", "At La, Ni1, Ni2, Ni3 and Zn, a coarser mesh of k-points may change the gradient by up to a quarter, or by 0.04 × 10²¹ V/m² where it is small.", "Where the asymmetry is near 1, Vzz's sign and axis say little."]}, "run_times": {"this_property": ["Our DFT code, r²SCAN single point with electric field gradients, 2 runs (10 atoms): 30 s (1,152 k-points) and 49 s (2,352 k-points) on 16 vCPUs (AMD EPYC).", "Our DFT code, r²SCAN single point (10 atoms, 576 k-points): 87 s on 4 vCPUs (AMD EPYC).", "Together these used 27 vCPU-minutes."]}}